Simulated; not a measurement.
{"formula": "CsLaS2", "space_group": "R-3m", "property": "Seebeck coefficient against doping and temperature", "of": {"carriers": "electrons"}, "method": {"name": "Boltzmann equation at a constant relaxation time, on r²SCAN's bands with spin–orbit coupling and without rVV10", "program": "The DFT code and BoltzTraP2 26.3.1", "known_error": "In our only tests with gaps over 1 eV in r²SCAN, on three oxides and TiCoSb, whose gaps reach 2.2 eV, it fell short of all 14 measured coefficients, typically by a third. Our checks add no k-points between the lines that a note describes, so a value can occasionally be off by several times what they show, above all where many bands cross near an edge, as in a supercell."}, "notes": ["Each mass is that of one parabolic band with as many electrons and the same conductivity or Seebeck coefficient.", "The values without an axis are for grains of all orientations side by side.", "While one sign of carrier conducts, the coefficient depends on how the relaxation time changes with energy, and not on its length. The second set of values has scattering in proportion to the density of states, which in doped crystals missed measurements by more, nearly always falling short, and sometimes had the wrong sign.", "The highest power factor is sought among the dopings of 10¹⁷ to 10²¹ per cm³ that give the coefficient the carriers' own sign, and leave the Fermi level within 0.5 eV of the gap.", "Doping only moves the Fermi level in the static crystal's bands, which is crude at 10²¹ per cm³. Phonon drag and polarons are left out, and whether the crystal can be so doped or so heated isn't calculated.", "The remaining notes are on the crystal's structure and ground state.", "The gap in r²SCAN+rVV10 is typically 20 to 30% too narrow, by our tests."], "structure": {"cell": {"a": 4.31, "c": 24.087}, "sites": [["Cs", "3a", 0, 0, 0], ["La", "3b", 0, 0, 0.5], ["S", "6c", 0, 0, 0.2298]], "relaxed_in": "r²SCAN+rVV10", "starting_structure": "a calculated one from the Materials Project"}, "values": {"net_doping_per_cm3": [1e+18, 1e+19, 1e+20, 1e+21], "seebeck_coefficient_microvolt_per_K": {"300 K": [-535, -338, -156, -42], "600 K": [-626, -428, -236, -82], "900 K": [-679, -481, -285, -113]}, "seebeck_coefficient_with_scattering_by_density_of_states_microvolt_per_K": {"300 K": [-489, -293, -118, -22], "600 K": [-577, -379, -190, -46], "900 K": [-627, -429, -235, -69]}, "seebeck_coefficient_by_axis_microvolt_per_K": {"a": {"300 K": [-535, -338, -156, -43], "600 K": [-626, -428, -236, -82], "900 K": [-679, -481, -286, -115]}, "c": {"300 K": [-535, -338, -156, -42], "600 K": [-626, -428, -235, -80], "900 K": [-677, -479, -284, -109]}}, "conductivity_over_relaxation_time_1e18_per_ohm_m_s": {"300 K": [0.047, 0.47, 4.7, 42], "600 K": [0.045, 0.45, 4.5, 41], "900 K": [0.043, 0.43, 4.3, 39]}, "conductivity_over_relaxation_time_by_axis_1e18_per_ohm_m_s": {"a": {"300 K": [0.048, 0.48, 4.8, 43], "600 K": [0.047, 0.47, 4.6, 42], "900 K": [0.045, 0.44, 4.4, 40]}, "c": {"300 K": [0.045, 0.45, 4.4, 40], "600 K": [0.043, 0.43, 4.3, 39], "900 K": [0.041, 0.41, 4.1, 37]}}, "fermi_level_above_the_conduction_band_bottom_eV": {"300 K": [-0.1, -0.03, 0.04, 0.25], "600 K": [-0.25, -0.13, 0.01, 0.24], "900 K": [-0.42, -0.24, -0.05, 0.22]}, "conductivity_mass_in_electron_masses": {"300 K": [0.6, 0.6, 0.6, 0.67], "600 K": [0.62, 0.62, 0.63, 0.69], "900 K": [0.65, 0.65, 0.66, 0.72]}, "seebeck_mass_in_electron_masses": {"300 K": [1.4, 1.4, 1.4, 1.4], "600 K": [1.4, 1.4, 1.4, 1.4], "900 K": [1.4, 1.4, 1.4, 1.4]}, "highest_power_factor_over_relaxation_time_1e10_W_per_m_K2_s": {"300 K": 11, "600 K": 31, "900 K": 53}, "doping_at_that_power_factor_per_cm3": {"300 K": 1e+20, "600 K": 4e+20, "900 K": 6e+20}, "seebeck_coefficient_at_that_power_factor_microvolt_per_K": {"300 K": -132, "600 K": -136, "900 K": -146}, "gap_of_these_bands_eV": 2.77}, "ground_state": {"method": "r²SCAN+rVV10", "program": "dft", "energy_above_hull_meV_per_atom": 0, "magnetic_order": "none"}, "notes_on_the_results": {"notes": ["The bands have a gap of 2.77 eV, against a gap of 2.82 eV without spin–orbit coupling. r²SCAN puts empty f bands too low and filled ones too high, so these results would be unreliable if the narrow f bands of La lay near a band edge, which this calculation doesn't tell.", "Within 0.3 eV of their bottom, the conduction bands have minima at the zone-boundary point k = (0, 0.5, 1) (3 valleys). Here k is in the reciprocal axes of the conventional cell. Valleys with a barrier of under 15 meV between them count as one. Where two bands cross, the interpolation can make the crossing look like a valley.", "The sums count the calculated bands' states within 1.2 eV of the band edges, with BoltzTraP2's limit on the Fermi function's argument (fd._FD_XMAX) set to 60. For the second set, our script finds the mean squared velocity at each energy in bins of 0.005 meV, on up to eight randomly shifted k-meshes.", "BoltzTraP2 interpolated the bands from 1,093 k-points that symmetry leaves distinct, and misses further points near the edges by about 1 meV. The crystal's lattice planes lie up to 8.0 Å apart, so each k-point near a band edge was put on a line of 16 across the zone, at right angles to those planes. As a check, the sums were repeated with lines of half as many, and with a Fourier series that is smoother from one line to the next, each time with other random shifts. That changes the given tables of Seebeck coefficients and conductivities by 1% or less, with a coefficient's size taken as at least 86 μV/K and at most 500."]}, "run_times": {"this_property": ["r²SCAN single point, 2 runs (4 atoms): 6 s (81 k-points) and 7 s (338 k-points) on 4 vCPUs (AMD EPYC).", "r²SCAN single point with band energies, 3 runs (4 atoms, 81 k-points): from 5 s (bands at 15 k-points) to 8 s (bands at 51 k-points) on 4 vCPUs (AMD EPYC), summing to 20 s.", "r²SCAN+SOC single point with band energies, 2 runs (4 atoms, 81 k-points): 25 s (bands at 52 k-points) and 27 s (bands at 42 k-points) on 4 vCPUs (Intel Xeon).", "r²SCAN+SOC single point with band energies (4 atoms, 81 k-points, bands at 130 k-points): 23 s on 16 vCPUs (Intel Xeon).", "r²SCAN+SOC single point with band energies, 4 runs (4 atoms, 81 k-points): from 30 s (bands at 228 k-points) to 88 s (bands at 229 k-points) on 4 vCPUs (Intel Xeon), summing to 4.5 min.", "BoltzTraP2, band interpolation and Boltzmann transport, 3 runs (4 atoms, 7 bands): from 14 s to 16 s (both of those: 1,093 irreducible k-points) on 4 vCPUs (Intel Xeon), summing to 45 s.", "BoltzTraP2, band interpolation and search for valleys (4 atoms, 7 bands, 184 irreducible k-points): 4 s on 4 vCPUs (AMD EPYC).", "Together these used 33 vCPU-minutes."]}}